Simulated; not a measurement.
{"fragment": "SiH2I", "formula": "SiH2I", "covered_by": "CH3*, 12 in the cell, or 7.8 a nm²", "face": "NbSi₂(10-12)", "about": "Part of a network of reactions for the thermal atomic layer deposition of NbSi2 on itself. The slab was cut from the crystal at rev-vdW-DF2's lattice (a = 4.810, c = 6.607 Å), and is 7.6 Å thick, with its lowest 52% of atoms held and Si outermost. In rev-vdW-DF2 it had the lowest surface energy, by only 1 to 3%, of 24 endings of 6 low-index faces that aren't polar, each in its smallest cell, at chemical potentials midway between those of the film's equilibria with its two neighbouring solids. In rev-vdW-DF2's tests of this slab with Cl, CO and an adatom, a finer k-mesh than the energies' moved an energy of adsorption by up to 0.006 eV (0.5%), a wider cell (where the site was the same) by 0.01 eV (1.0%), and more held layers by 0.03 eV (2.5%), where the percentages are of those energies' mean size.", "method": "Plane-wave PAW DFT in our DFT code. rev-vdW-DF2 made the structures and vibrations, from starts that learned potentials proposed, and r²SCAN+rVV10, optB88-vdW and RPBE are single points on those structures. optB88-vdW is close kin to rev-vdW-DF2, so their agreement shows little. RPBE has no dispersion, so it binds large fragments too weakly, to the slab and to each other. A star marks what is adsorbed. Energies are electronic, with no zero-point energy unless they say so. PET-MAD ran with D3 dispersion. The slab is Nb27Si60, with its lowest 45 atoms held, in a cell of 1.53 nm² by 25 Å, with a dipole correction. Its k-mesh is 2×2 shifted for structures and 3×3 shifted for energies, which are extrapolated from a Gaussian smearing of 0.2 eV. Each energy had a search for lower electronic states. rev-vdW-DF2's also tested for a magnet, and the other methods have spin only where it found one. In a bond or a structure the slab's atoms are marked (s) and the layer's (l), and z is from the slab's highest atom under the layer alone. Atoms count as bonded within 1.22 times the sum of their covalent radii plus 0.1 Å, and hollows of different stacking aren't told apart. Wavenumbers are with the slab held still, so by the reduced mass the stretch of a bond to one of its atoms is too low, by up to about half where that atom is much the lighter. The layer is held still too, so the stretch of a heavy atom's bond to one of its light atoms can be several times too low. The layer's copies are spectators, and whatever the equation names is added to them. Every structure has that same count, which stay whole on the slab but are arranged anew, and its energy is taken against the layer alone, as its own search arranged it, which needn't be the lowest way. What is added can squeeze the spectators into the rest of a small cell, which can cost more than on a wide face at this coverage. Only a metal atom that is added, bare or in a complex, may bond to spectators, and not if one of its ligands is their like. Any other bond to one counts as another species, and so as another step. Whether such a layer would form, or last at a process's temperature, isn't tested here.", "the_layer_alone_in_rev-vdW-DF2": {"copies_by_their_bonds": {"C to 1 Si": 6, "C to 1 Nb and 1 Si; H to 1 Nb": 5, "C to 1 Nb": 1}, "it_rebuilds_the_face": "It moves atoms of the slab by up to about 1.5 Å."}, "known_errors": ["Against 9 binding energies of H, O and small molecules on Ru, Rh and Ir, derived from measurements, the mean absolute error was 0.33 eV (29% of the mean size) in rev-vdW-DF2, 0.49 (43%) in r²SCAN+rVV10, 0.33 (29%) in optB88-vdW and 0.29 (25%) in RPBE. In rev-vdW-DF2, all of them were too strong. RPBE's error is mostly that of NH₃ and two alkanes, which it binds too weakly or not at all. In rev-vdW-DF2, 7 differences between them of over 0.2 eV (0.61 on average) were 25% off, and 100% had the right sign. So rev-vdW-DF2 missed our pass mark (0.2 eV and 25%, with differences under 50% off and 85% right in sign). Trends between faces are barely tested. No measured case had a halogen, a precursor or a large ligand, or was on Mo or a compound.", "That check is of clean faces. Among spectators only two values were checked, water's binding among O on Ru and CO's barrier to burning among O on Rh (with 0.44 of a layer, against the measured 0.5), and the mean absolute error was 0.18 eV (20% of the mean size) in rev-vdW-DF2, 0.33 (37%) in r²SCAN+rVV10, 0.18 (21%) in optB88-vdW and 0.27 (30%) in RPBE. These are too few for a pass.", "A lower arrangement may exist. A fragment that is no step's reactant has seldom had such a start.", "Of 161 random states and tops on covered faces, a search twice as long from another seed found one lower by over 0.1 eV for 29 (18%), by 1.12 eV at most, and only a higher one for 25. It found one for 1 of the 2 that had none.", "In 14 random cases with no spin in the narrower cells, VASP's r²SCAN+rVV10 gave the saddles' heights over their two ends within 0.008 eV of this program's on average (1.0% of their mean size), and 0.04 eV at worst."], "search": "The learned potential PET-MAD relaxed 118 starts, and then 64 changes to the lowest. One more had DFT's state on the clean face, held while the spectators settled. Some were set aside, as it broke up (13 starts); two spectators came within bonding distance (5 starts); one of the slab's atoms left its site (4 starts). Another learned potential relaxed the lowest again. DFT relaxed 6 of the proposed structures.", "reaction": "SiH4(g) + HI(g) → SiH2I* + 1.5 H2(g)", "its_energy_eV": {"covered": {"rev-vdW-DF2": -1.0, "r²SCAN+rVV10": -0.98, "optB88-vdW": -0.91, "RPBE": 0.07, "range": "1.07 eV, 145% of their mean size (0.09 eV without RPBE)", "signs": "differ, but only by RPBE's"}, "clean": {"rev-vdW-DF2": -2.04, "r²SCAN+rVV10": -2.06, "optB88-vdW": -1.86, "RPBE": -1.18}}, "rise_from_the_clean_face_eV": {"rev-vdW-DF2": 1.04, "r²SCAN+rVV10": 1.09, "optB88-vdW": 0.95, "RPBE": 1.25, "range": "0.30 eV, 28% of their mean size (0.14 eV without RPBE)", "signs": "agree"}, "in_rev-vdW-DF2": {"bonded": "Si to 2 Nb and 2 Si; H to 1 Nb", "bonded_on_the_clean_face": "Si to 2 Nb and 2 Si; H to 1 Nb; I to 1 Nb and 1 Si", "bonds_to_the_slab_Å": {"Si1–Nb(s)": [2.59, 2.64], "Si1–Si(s)": [2.8, 2.91], "H3–Nb(s)": [1.91]}, "own_bonds_Å": {"Si1–H2": 1.51, "Si1–H3": 1.59, "Si1–I4": 2.57}, "bader_charge_e": -0.52, "bader_charges_e": {"Si1": 1.22, "H2": -0.64, "H3": -0.61, "I4": -0.48}, "work_function_eV": {"the_layer_alone": 3.68, "with_it": 4.12}, "wavenumbers_cm-1": "31 51 85 240 289 326 557 655 921 1336 1701 2015", "to_the_nearest_spectators_Å": ["H3–C(l) 2.33", "Si1–H(l) 2.35", "I4–H(l) 3.29"], "structure_Å": "Si1 0.00 0.00 0.25; H2 -1.09 -0.98 0.58; H3 1.29 -0.92 0.39; I4 0.36 0.68 2.71; Nb(s) 0.12 1.62 -1.76; Nb(s) 1.56 -1.26 -1.47; Si(s) -2.35 0.65 -1.12; Si(s) -0.66 -2.72 -0.55; C(l) 2.88 -2.63 0.39; H(l) -0.36 2.31 0.12; H(l) 2.90 2.29 1.36"}, "doubts": ["Some of these results are doubtful; see the notes after them."], "notes_on_the_results": {"doubts": ["SiH2I*, with the layer, moves an atom of the slab by about 1.53 Å, so it doesn't simply lie on the face as that was cut.", "In rev-vdW-DF2 1 of 6 starts of SiH2I* didn't stay as they were. The lowest of those became SiI* + 2 H*, 0.33 eV below the given state, which may be short-lived.", "SiH2I* on the clean face is 0.26 eV higher in rev-vdW-DF2 in the lowest pose found with no bond past the usual limit."]}, "run_times": ["a search for a fragment's layers with the learned potential PET-MAD (167 atoms): 6,294 s on 16 vCPUs (AMD EPYC).", "anneals by molecular dynamics, and relaxations with a learned potential, and not DFT (135 atoms): 96 s on one shared H100.", "relaxations with a learned potential, and not DFT, 2 runs (135 to 139 atoms): 2 s each on one shared H100.", "rev-vdW-DF2 relaxation of a slab in our DFT code, 11 runs (135 to 139 atoms): 124 to 384 s each on 16 vCPUs (AMD EPYC, Intel Xeon).", "rev-vdW-DF2 single point on a slab in our DFT code, with a search for lower electronic states, 3 runs (135 to 139 atoms): 59 to 479 s each on 16 vCPUs (AMD EPYC, Intel Xeon).", "a search for a fragment's poses with the learned potential PET-MAD (91 atoms): 212 s on 16 vCPUs (AMD EPYC).", "a search for a fragment's poses among spectators with the learned potential PET-MAD (139 atoms): 1,370 s on 16 vCPUs (Intel Xeon).", "a search for spectators' places around a held fragment with the learned potential PET-MAD (139 atoms): 699 s on 16 vCPUs (Intel Xeon).", "r²SCAN+rVV10 single point on a slab in our DFT code, with a search for lower electronic states, 2 runs (135 to 139 atoms): 246 to 260 s each on 16 vCPUs (AMD EPYC).", "optB88-vdW single point on a slab in our DFT code, with a search for lower electronic states, 2 runs (135 to 139 atoms): 78 to 89 s each on 16 vCPUs (AMD EPYC, Intel Xeon).", "RPBE single point on a slab in our DFT code, with a search for lower electronic states, 2 runs (135 to 139 atoms): 64 to 65 s each on 16 vCPUs (AMD EPYC).", "rev-vdW-DF2 force constants of an adsorbate by finite differences in our DFT code (139 atoms): 505 s on 16 vCPUs (Intel Xeon)."]}